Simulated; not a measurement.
{"formula": "Fr2CrVS4", "space_group": "Fddd", "property": "electric field gradients and quadrupole couplings", "method": {"name": "r²SCAN+rVV10", "program": "dft", "known_error": "In our tests on 74 crystals, none a known magnet or with a U, 83 quadrupole couplings lay typically 10% from the measured ones, but small ones can be far off, and in four salts with nearly degenerate d orbitals Fe's Mössbauer splittings were mostly 1.6 to 3 times too large."}, "notes": ["The gradients are for atoms at rest. Vzz is the tensor's principal value of largest size. A coupling is the size of eQVzz/h, for the isotope's tabulated quadrupole moment Q (Stone, IAEA, INDC(NDS)-0833, 2021).", "We haven't compared a gradient at Fr with measurement, so the known error doesn't cover it.", "The values leave out spin–orbit coupling.", "The remaining notes are on the crystal's structure and ground state.", "Nearly all the compounds of Fr from which the hull is built are copies of like elements' compounds, so a missing competing phase is likelier than usual.", "Without a U, the gap in r²SCAN+rVV10 of a compound with moments on an open d shell can be several times too narrow.", "r²SCAN+rVV10 can choose the wrong magnetic order, or give one to a crystal that really has none."], "caution": "Some of these results are doubtful; see the notes after them.", "values": {"sites": {"Fr": {"Vzz_1e21_V_per_m2": 11.2, "asymmetry": 0.74}, "Cr": {"Vzz_1e21_V_per_m2": 3.54, "asymmetry": 0.4, "isotope": "53Cr", "quadrupole_coupling_size_MHz": 12.8, "highest_NQR_line_MHz": 6.59}, "V": {"Vzz_1e21_V_per_m2": -6.24, "asymmetry": 0.86, "Vzz_axis": "along a", "isotope": "51V", "quadrupole_coupling_size_MHz": 7.85, "highest_NQR_line_MHz": 1.55}, "S": {"Vzz_1e21_V_per_m2": 1.88, "asymmetry": 0.44, "isotope": "33S", "quadrupole_coupling_size_MHz": 3.16, "highest_NQR_line_MHz": 1.63}}}, "structure": {"origin_choice": 2, "cell": {"a": 5.73, "b": 13.954, "c": 24.658}, "sites": [["Fr", "16g", 0.125, 0.125, 0.2995], ["Cr", "8a", 0.125, 0.125, 0.125], ["V", "8b", 0.125, 0.125, 0.625], ["S", "32h", 0.1166, 0.2833, 0.8266]], "relaxed_in": "r²SCAN+rVV10", "starting_structure": "a guess, made by putting other elements into a known structure and scaling its cell"}, "ground_state": {"method": "r²SCAN+rVV10", "program": "dft", "energy_above_hull_meV_per_atom": 67, "magnetic_order": "antiferromagnetic"}, "notes_on_the_results": {"notes": ["By Löwdin's projections, V's d orbitals hold 3.75 electrons, and dxy + dx²−y² − (dxz + dyz)/2 − dz² is −0.20, with z along the axis of Vzz. These counts move charge from anions to cations, so they compare only between sites with like neighbours, and to about 0.03 electron. A positive imbalance makes Vzz more positive, but uneven p orbitals, which aren't counted, often outweigh it.", "The gradients are those of the magnetic state, whose order, uneven filling of the orbitals or slight distortion can give a site a gradient or an asymmetry that the structure's symmetry forbids. Where it makes a site's atoms differ, the largest is given. Vzz runs from −1.50 to +1.88 at S. An NQR line leaves out the hyperfine field of that order, which would split it.", "Where the asymmetry is near 1, Vzz's sign and axis say little.", "The remaining notes are on the crystal's structure and ground state.", "In its magnetic order, a distortion shifts atoms by up to 0.04 Å, which is averaged out in the structure that is given."]}, "run_times": {"this_property": ["r²SCAN+rVV10 single point with electric field gradients (32 atoms, 48 k-points, spin-polarised): 8.7 min on 16 vCPUs (Intel Xeon).", "r²SCAN+rVV10 single point (32 atoms, 48 k-points, spin-polarised): 6.8 min on 16 vCPUs (Intel Xeon).", "Together these used 4.1 vCPU-hours."]}}